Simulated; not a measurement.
{"formula": "BiPO4", "space_group": "P2_1/m", "property": "shifts of the vibrations at Γ with pressure", "method": {"name": "harmonic modes at Γ, from force constants by perturbation theory in r²SCAN, in cells with 2% less and more volume, with the shape and atoms relaxed", "program": "The DFT code, with our own scripts for the modes and their slopes", "known_error": "In our tests on 14 insulators without moments, half of 62 measured slopes, all under 10 cm⁻¹ per GPa, were met within 0.4, and nine in ten within 1.1."}, "notes": ["A Grüneisen parameter is −d ln ν/d ln V, and a slope is that times the frequency over the bulk modulus, both at zero pressure and 0 K.", "In our tests, two codes' Grüneisen parameters differed by up to 0.15 for lines above 170 cm⁻¹, and mostly by up to 0.4 for those from 90 to 150, and none under 90 was compared. For a line near 90 cm⁻¹ that pressure softens fast, they were −5.9 and −4.4.", "Polar modes are taken at their transverse frequencies.", "The cell's angles change too, so the axes' changes needn't add up to the volume's.", "The vibrations are calculated without spin–orbit coupling, which can shift them with such heavy atoms.", "The remaining notes are on the crystal's structure and ground state.", "With spin–orbit coupling a gap in r²SCAN is usually too narrow, so it needn't be nearer the real one than the gap without."], "structure": {"cell": {"a": 4.729, "b": 7.104, "c": 4.883, "beta": 96.69}, "sites": [["Bi", "2e", 0.1628, 0.25, 0.1396], ["P", "2e", 0.6934, 0.25, 0.6258], ["O", "2e", 0.3676, 0.25, 0.6048], ["O", "2e", 0.764, 0.25, 0.3238], ["O", "4f", 0.174, 0.5801, 0.2095]], "relaxed_in": "r²SCAN", "starting_structure": "a measured one from the Crystallography Open Database"}, "values": {"highest_mode_slope_cm-1_per_GPa": 5.0, "highest_mode_gruneisen_parameter": 0.26, "least_gruneisen_parameter_of_modes_from_50_cm-1": -2.16, "modes": [{"frequency_cm-1": 51, "symmetry": "Ag", "allowed_in": "Raman", "gruneisen_parameter": -1.5, "slope_cm-1_per_GPa": -1.4, "kinetic_energy_and_motion": "Bi 70%, O 20%"}, {"frequency_cm-1": 70, "symmetry": "Ag", "allowed_in": "Raman", "gruneisen_parameter": -0.2, "slope_cm-1_per_GPa": -0.2, "kinetic_energy_and_motion": "Bi 97%"}, {"frequency_cm-1": 96, "symmetry": "Bg", "allowed_in": "Raman", "gruneisen_parameter": 2.0, "slope_cm-1_per_GPa": 3.4, "kinetic_energy_and_motion": "Bi 87%"}, {"frequency_cm-1": 103, "symmetry": "Au", "allowed_in": "infrared", "gruneisen_parameter": 3.4, "slope_cm-1_per_GPa": 6.4, "kinetic_energy_and_motion": "O 50%, Bi 30%, P 20%; shifts PO₄ groups"}, {"frequency_cm-1": 133, "symmetry": "Ag", "allowed_in": "Raman", "gruneisen_parameter": 0.0, "slope_cm-1_per_GPa": -0.1, "kinetic_energy_and_motion": "O 72%, Bi 16%"}, {"frequency_cm-1": 143, "symmetry": "Bg", "allowed_in": "Raman", "gruneisen_parameter": 0.8, "slope_cm-1_per_GPa": 2.0, "kinetic_energy_and_motion": "O 79%, P 15%"}, {"frequency_cm-1": 145, "symmetry": "Bu", "allowed_in": "infrared", "gruneisen_parameter": -1.1, "slope_cm-1_per_GPa": -3.0, "kinetic_energy_and_motion": "O 61%, Bi 27%; shifts PO₄ groups"}, {"frequency_cm-1": 157, "symmetry": "Bg", "allowed_in": "Raman", "gruneisen_parameter": 1.1, "slope_cm-1_per_GPa": 3.2, "kinetic_energy_and_motion": "O 87%; turns PO₄ groups"}, {"frequency_cm-1": 163, "symmetry": "Bu", "allowed_in": "infrared", "gruneisen_parameter": -0.2, "slope_cm-1_per_GPa": -0.7, "kinetic_energy_and_motion": "O 74%, Bi 17%"}, {"frequency_cm-1": 174, "symmetry": "Ag", "allowed_in": "Raman", "gruneisen_parameter": -0.15, "slope_cm-1_per_GPa": -0.5, "kinetic_energy_and_motion": "O 76%, P 23%; shifts PO₄ groups"}, {"frequency_cm-1": 177, "symmetry": "Au", "allowed_in": "infrared", "gruneisen_parameter": 0.85, "slope_cm-1_per_GPa": 2.7, "kinetic_energy_and_motion": "O 100%; turns PO₄ groups"}, {"frequency_cm-1": 205, "symmetry": "Au", "allowed_in": "infrared", "gruneisen_parameter": 0.91, "slope_cm-1_per_GPa": 3.4, "kinetic_energy_and_motion": "O 98%; turns PO₄ groups"}, {"frequency_cm-1": 230, "symmetry": "Ag", "allowed_in": "Raman", "gruneisen_parameter": -2.16, "slope_cm-1_per_GPa": -8.9, "kinetic_energy_and_motion": "O 76%; turns PO₄ groups"}, {"frequency_cm-1": 233, "symmetry": "Bu", "allowed_in": "infrared", "gruneisen_parameter": -1.66, "slope_cm-1_per_GPa": -7.0, "kinetic_energy_and_motion": "O 71%, Bi 17%"}, {"frequency_cm-1": 236, "symmetry": "Bg", "allowed_in": "Raman", "gruneisen_parameter": 1.88, "slope_cm-1_per_GPa": 8.0, "kinetic_energy_and_motion": "O 87%; turns PO₄ groups"}, {"frequency_cm-1": 334, "symmetry": "Au", "allowed_in": "infrared", "gruneisen_parameter": 0.04, "slope_cm-1_per_GPa": 0.2, "kinetic_energy_and_motion": "O 100%; bends PO₄ groups"}, {"frequency_cm-1": 345, "symmetry": "Bg", "allowed_in": "Raman", "gruneisen_parameter": -0.13, "slope_cm-1_per_GPa": -0.8, "kinetic_energy_and_motion": "O 100%; bends PO₄ groups"}, {"frequency_cm-1": 478, "symmetry": "Ag", "allowed_in": "Raman", "gruneisen_parameter": 0.38, "slope_cm-1_per_GPa": 3.2, "kinetic_energy_and_motion": "O 98%; bends PO₄ groups"}, {"frequency_cm-1": 484, "symmetry": "Bu", "allowed_in": "infrared", "gruneisen_parameter": 0.49, "slope_cm-1_per_GPa": 4.3, "kinetic_energy_and_motion": "O 94%; bends PO₄ groups"}, {"frequency_cm-1": 507, "symmetry": "Au", "allowed_in": "infrared", "gruneisen_parameter": 0.12, "slope_cm-1_per_GPa": 1.1, "kinetic_energy_and_motion": "O 73%, P 27%; bends PO₄ groups"}, {"frequency_cm-1": 537, "symmetry": "Ag", "allowed_in": "Raman", "gruneisen_parameter": -0.18, "slope_cm-1_per_GPa": -1.8, "kinetic_energy_and_motion": "O 72%, P 28%; bends PO₄ groups"}, {"frequency_cm-1": 537, "symmetry": "Bu", "allowed_in": "infrared", "gruneisen_parameter": -0.18, "slope_cm-1_per_GPa": -1.8, "kinetic_energy_and_motion": "O 76%, P 24%; bends PO₄ groups"}, {"frequency_cm-1": 551, "symmetry": "Bg", "allowed_in": "Raman", "gruneisen_parameter": 0.22, "slope_cm-1_per_GPa": 2.2, "kinetic_energy_and_motion": "O 77%, P 22%; bends PO₄ groups"}, {"frequency_cm-1": 603, "symmetry": "Ag", "allowed_in": "Raman", "gruneisen_parameter": 0.14, "slope_cm-1_per_GPa": 1.6, "kinetic_energy_and_motion": "O 65%, P 34%; bends PO₄ groups"}, {"frequency_cm-1": 604, "symmetry": "Bu", "allowed_in": "infrared", "gruneisen_parameter": 0.14, "slope_cm-1_per_GPa": 1.5, "kinetic_energy_and_motion": "O 64%, P 35%; bends PO₄ groups"}, {"frequency_cm-1": 957, "symmetry": "Au", "allowed_in": "infrared", "gruneisen_parameter": 0.1, "slope_cm-1_per_GPa": 1.7, "kinetic_energy_and_motion": "O 58%, P 42%; stretches P–O antisymmetrically"}, {"frequency_cm-1": 957, "symmetry": "Bu", "allowed_in": "infrared", "gruneisen_parameter": 0.25, "slope_cm-1_per_GPa": 4.2, "kinetic_energy_and_motion": "O 98%; stretches P–O symmetrically"}, {"frequency_cm-1": 965, "symmetry": "Ag", "allowed_in": "Raman", "gruneisen_parameter": 0.31, "slope_cm-1_per_GPa": 5.3, "kinetic_energy_and_motion": "O 93%; stretches P–O"}, {"frequency_cm-1": 980, "symmetry": "Bg", "allowed_in": "Raman", "gruneisen_parameter": 0.09, "slope_cm-1_per_GPa": 1.5, "kinetic_energy_and_motion": "O 56%, P 43%; stretches P–O antisymmetrically"}, {"frequency_cm-1": 989, "symmetry": "Ag", "allowed_in": "Raman", "gruneisen_parameter": 0.42, "slope_cm-1_per_GPa": 7.5, "kinetic_energy_and_motion": "O 67%, P 33%; stretches P–O antisymmetrically"}, {"frequency_cm-1": 999, "symmetry": "Bu", "allowed_in": "infrared", "gruneisen_parameter": 0.44, "slope_cm-1_per_GPa": 8.0, "kinetic_energy_and_motion": "O 62%, P 38%; stretches P–O antisymmetrically"}, {"frequency_cm-1": 1050, "symmetry": "Ag", "allowed_in": "Raman", "gruneisen_parameter": 0.28, "slope_cm-1_per_GPa": 5.3, "kinetic_energy_and_motion": "O 60%, P 40%; stretches P–O antisymmetrically"}, {"frequency_cm-1": 1065, "symmetry": "Bu", "allowed_in": "infrared", "gruneisen_parameter": 0.26, "slope_cm-1_per_GPa": 5.0, "kinetic_energy_and_motion": "O 59%, P 41%; stretches P–O antisymmetrically"}], "bulk_modulus_GPa": 55, "percent_change_of_axes_for_1_percent_of_volume": {"a": 0.45, "b": 0.16, "c": 0.43}}, "measured": ["Measured on BiPO4 (P21/c): bulk modulus 117 GPa (high-pressure powder X-ray diffraction)."], "ground_state": {"method": "r²SCAN", "program": "dft", "energy_above_hull_meV_per_atom": 0, "magnetic_order": "none"}, "notes_on_the_results": {"notes": ["A separate calculation of its harmonic spectrum, by frozen waves, found no imaginary mode at its own wavevectors.", "The remaining notes are on the crystal's structure and ground state.", "Without spin–orbit coupling, a wide gap in r²SCAN of an oxide of Bi is typically within about 10% of the measured edge of absorption."]}, "run_times": {"this_property": ["r²SCAN relaxation in a fixed cell, 9 runs (12 atoms, 240 k-points): from 8 s (2 steps) to 20 s (6 steps) on 16 vCPUs, summing to 2.1 min.", "r²SCAN DFPT Γ-point phonons with their ground state, 3 runs (12 atoms, 60 k-points): 16 to 27 s each on 16 vCPUs, summing to 67 s.", "Together these used 51 vCPU-minutes."]}}